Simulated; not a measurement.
{"title": "The residual resistivity of amorphous Ir36Ta24N40", "composition, at.%": {"Ir": 35.7, "Ta": 24.3, "N": 40.0}, "series": ["The residual resistivity of amorphous Ir–Ta–N with Ir:Ta about 3:2", "The residual resistivity of amorphous Ir–Ta–N with about 40 at.% N"], "method": "The Kubo–Greenwood formula, summed by our own script on the levels and velocities of plane-wave PAW DFT in VASP 6.6.1, in r²SCAN, PBEsol and LDA, all on structures that PBEsol relaxed at 520 eV on 2×2×2 k-points. Each method has one self-consistent run on each cell, on 8 other inequivalent k-points, at 400 eV, with a Gaussian smearing of 0.1 eV and the PBE PAW datasets N, Ta and Ir. The runs have no spin, and no moments were tried. A periodic cell conducts perfectly by itself, so each one's conductivity, as a mean over directions, was summed with an added scattering rate η of 0.1 to 0.5 eV (a Lorentzian's half width), and fitted to 1/(ρ + aη) + cη. The result is the cells' mean ρ, and the extrapolation is our own. The atoms are at rest, so it leaves out phonons, as well as grain boundaries, surfaces, spin–orbit coupling and localisation beyond the cell.", "structures found by": "Three glasses of 140 atoms in a cube were quenched on the learned potential PET-MAD-XS, which has no spin, with every mass set to 40 u. Each random packing was held at 4200 K for 4 ps, cooled to 1260 K at a fixed volume, in 20 ps, and then further at zero pressure. The learned potential PET-MAD relaxed its atoms, and PBEsol then relaxed those and its volume. That is a far faster quench than any real one, and a deposited film may be less dense, differently ordered, partly crystalline or of several phases.", "our tests": "We haven't tested the size of the glass's cell, or the speed of its quench.", "lab check": "This method missed its lab check on glasses. r²SCAN (or PBEsol, for one with moments) was off by a factor of 1.5 on average, where our limit for passing is 1.35, against the measured resistivities of 14 amorphous alloys of transition metals with Si, Al or N. It was too low for 12 of them, and sevenfold too low for the richest in Si. It also put two of Ti with Si in the wrong order, among three pairs that differ only in composition. All were of two elements, only one had N, and none had Cu, Ru, Rh, Ir, B, C, O or two transition metals.", "doubts": ["Some of these results are doubtful; see the notes after them."], "results": {"r²SCAN": {"the residual resistivity, in µΩ·cm": 383, "the same from each cell alone, µΩ·cm": [389, 358, 401], "the same from η of 0.2 to 0.6 eV, µΩ·cm": 367, "states at the Fermi level, per eV and atom": 0.41}, "PBEsol": {"the residual resistivity, in µΩ·cm": 346, "the same from each cell alone, µΩ·cm": [354, 327, 358], "the same from η of 0.2 to 0.6 eV, µΩ·cm": 332, "states at the Fermi level, per eV and atom": 0.45}, "LDA": {"the residual resistivity, in µΩ·cm": 341, "the same from each cell alone, µΩ·cm": [349, 323, 352], "the same from η of 0.2 to 0.6 eV, µΩ·cm": 328, "states at the Fermi level, per eV and atom": 0.45}}, "the methods' range, as % of their mean": 12, "each element's rough share of the states at the Fermi level within the atoms' spheres, in r²SCAN, %": {"Ir": 76, "Ta": 15, "N": 9}, "the relaxed cells, in PBEsol": {"density, g/cm³": 14.6, "shortest and typical distance from an atom of the first element to the nearest of the second, Å": {"Ta–Ta": [2.89, 3.11], "Ta–Ir": [2.53, 2.73], "Ta–N": [1.85, 1.97], "Ir–Ir": [2.43, 2.59], "Ir–N": [1.88, 2.05], "N–N": [1.12, 2.62]}}, "the first cell": {"vectors, Å": [[12.391, 0.0, 0.0], [0.0, 12.391, 0.0], [0.0, 0.0, 12.391]], "atoms, Å": [["N", 7.76, 2.57, 5.04], ["N", 5.63, 2.79, 8.23], ["N", 1.16, 11.02, 4.6], ["N", 10.07, 6.98, 0.47], ["N", 5.15, 2.49, 5.61], ["N", 9.29, 6.35, 9.92], ["N", 8.83, 5.45, 5.57], ["N", 5.1, 7.63, 5.68], ["N", 11.36, 7.9, 10.55], ["N", 8.48, 1.81, 7.42], ["N", 5.57, 1.33, 11.91], ["N", 1.59, 1.13, 5.92], ["N", 8.48, 9.42, 9.93], ["N", 5.7, 4.68, 10.48], ["N", 6.03, 2.06, 2.91], ["N", 10.86, 4.08, 9.6], ["N", 0.76, 5.39, 8.64], ["N", 8.46, 9.63, 4.87], ["N", 12.14, 5.41, 11.26], ["N", 6.97, 11.82, 2.56], ["N", 9.58, 12.27, 4.16], ["N", 7.56, 10.03, 5.41], ["N", 2.89, 3.65, 6.15], ["N", 6.39, 7.41, 3.39], ["N", 6.81, 6.76, 9.13], ["N", 8.36, 4.36, 7.88], ["N", 10.58, 6.54, 7.57], ["N", 2.66, 5.6, 3.38], ["N", 5.67, 10.47, 10.14], ["N", 7.66, 2.4, 10.22], ["N", 4.53, 5.82, 7.97], ["N", 5.89, 12.31, 7.83], ["N", 8.95, 8.21, 2.54], ["N", 12.38, 6.47, 2.13], ["N", 4.05, 8.06, 8.88], ["N", 5.15, 10.31, 4.27], ["N", 2.57, 2.62, 3.44], ["N", 2.54, 8.43, 4.32], ["N", 6.14, 9.65, 7.76], ["N", 11.14, 10.18, 5.53], ["N", 2.16, 6.71, 6.19], ["N", 2.99, 5.83, 10.33], ["N", 11.19, 0.38, 6.11], ["N", 0.03, 4.81, 5.22], ["N", 1.2, 7.93, 8.71], ["N", 8.62, 11.31, 7.58], ["N", 0.59, 11.29, 7.35], ["N", 4.12, 0.02, 5.57], ["N", 7.6, 7.44, 6.68], ["N", 10.94, 7.38, 4.43], ["N", 10.84, 3.11, 7.14], ["N", 5.85, 4.97, 5.7], ["N", 3.87, 10.3, 6.68], ["N", 10.98, 9.38, 6.29], ["N", 6.84, 0.08, 5.26], ["N", 7.56, 7.24, 12.21], ["Ta", 10.36, 6.8, 2.7], ["Ta", 9.14, 3.47, 6.19], ["Ta", 11.35, 6.16, 9.38], ["Ta", 4.66, 4.06, 7.05], ["Ta", 6.57, 1.46, 6.73], ["Ta", 7.48, 5.75, 10.8], ["Ta", 1.94, 5.13, 5.18], ["Ta", 11.19, 3.62, 11.61], ["Ta", 12.11, 2.06, 5.94], ["Ta", 3.3, 1.78, 5.15], ["Ta", 4.61, 8.42, 3.96], ["Ta", 4.81, 6.5, 10.0], ["Ta", 4.79, 12.11, 10.96], ["Ta", 5.82, 7.67, 7.54], ["Ta", 9.48, 8.1, 11.07], ["Ta", 6.27, 3.55, 4.24], ["Ta", 9.82, 0.32, 7.63], ["Ta", 8.59, 6.28, 7.97], ["Ta", 7.44, 10.91, 9.09], ["Ta", 12.07, 6.96, 0.12], ["Ta", 5.74, 11.03, 6.2], ["Ta", 5.69, 2.71, 10.3], ["Ta", 2.24, 11.44, 6.18], ["Ta", 9.22, 2.98, 9.11], ["Ta", 11.71, 11.86, 4.26], ["Ta", 1.71, 7.41, 2.73], ["Ta", 6.98, 6.41, 5.07], ["Ta", 7.19, 8.25, 1.71], ["Ta", 5.64, 0.7, 1.51], ["Ta", 1.49, 4.68, 10.44], ["Ta", 10.84, 5.97, 5.65], ["Ta", 4.23, 9.98, 8.73], ["Ta", 7.77, 0.89, 3.72], ["Ta", 2.48, 6.46, 8.14], ["Ir", 3.75, 8.72, 1.33], ["Ir", 11.84, 10.05, 2.28], ["Ir", 8.51, 5.59, 0.85], ["Ir", 1.7, 3.78, 7.85], ["Ir", 7.59, 11.25, 0.73], ["Ir", 6.35, 5.64, 2.36], ["Ir", 5.51, 9.85, 12.12], ["Ir", 1.26, 9.1, 0.7], ["Ir", 8.74, 4.86, 3.6], ["Ir", 11.9, 2.44, 8.78], ["Ir", 2.86, 1.26, 2.02], ["Ir", 12.26, 12.03, 9.0], ["Ir", 9.05, 1.18, 1.0], ["Ir", 1.39, 2.94, 0.07], ["Ir", 12.38, 4.49, 1.62], ["Ir", 11.02, 11.75, 0.2], ["Ir", 5.45, 7.14, 12.37], ["Ir", 0.63, 11.0, 11.3], ["Ir", 10.09, 0.59, 10.18], ["Ir", 3.94, 11.89, 3.65], ["Ir", 1.01, 11.91, 1.51], ["Ir", 4.37, 1.12, 8.64], ["Ir", 2.98, 8.54, 6.35], ["Ir", 9.11, 10.79, 11.25], ["Ir", 1.37, 9.77, 8.24], ["Ir", 3.84, 6.1, 1.74], ["Ir", 11.71, 1.7, 1.1], ["Ir", 2.02, 10.06, 3.11], ["Ir", 1.7, 1.18, 7.93], ["Ir", 7.57, 0.59, 11.06], ["Ir", 9.65, 11.41, 2.37], ["Ir", 0.89, 8.53, 10.55], ["Ir", 9.78, 9.22, 1.02], ["Ir", 5.74, 10.29, 2.3], ["Ir", 3.99, 2.67, 0.07], ["Ir", 10.39, 1.5, 3.26], ["Ir", 2.57, 11.79, 9.54], ["Ir", 9.95, 3.55, 1.61], ["Ir", 3.0, 9.81, 11.3], ["Ir", 2.74, 7.19, 11.89], ["Ir", 0.08, 1.25, 11.0], ["Ir", 11.18, 3.8, 3.99], ["Ir", 7.37, 3.25, 1.82], ["Ir", 2.46, 2.3, 10.1], ["Ir", 2.58, 3.99, 2.04], ["Ir", 2.38, 0.54, 11.95], ["Ir", 8.56, 3.43, 11.74], ["Ir", 3.63, 11.32, 1.04], ["Ir", 0.63, 1.83, 3.42], ["Ir", 5.69, 4.5, 0.18]]}, "notes_on_the_results": {"doubts": ["Above about 300 µΩ·cm, localisation and the functionals' too small gaps matter, so the true value may be far higher.", "Up to 4 of a cell's light atoms ended within 1.6 Å of another, and so are bonded to each other.", "Its elements have begun to part, on the scale of the whole cell, so the value may depend on the cell's size.", "A relaxation stopped early, with forces of up to 0.20 eV/Å and pressures of up to 0.2 GPa."]}, "run_times": ["melting and quenching, on the learned potential PET-MAD-XS, 3 runs (140 atoms): 1,121 to 1,133 s each on 4 vCPUs (AMD EPYC).", "relaxations with the learned potential PET-MAD, and not DFT, 3 runs (140 atoms): 51 to 61 s each on 4 vCPUs (AMD EPYC).", "PBEsol relaxation, in VASP, 9 runs (140 atoms): 544 to 5,609 s each on 32 vCPUs (AMD EPYC).", "r²SCAN single point with optical matrix elements, in VASP, 3 runs (140 atoms): 1,395 to 2,037 s each on 32 vCPUs (AMD EPYC, Intel Xeon).", "PBEsol single point with optical matrix elements, in VASP, 3 runs (140 atoms): 744 to 1,897 s each on 32 vCPUs (AMD EPYC, Intel Xeon).", "LDA single point with optical matrix elements, in VASP, 3 runs (140 atoms): 1,180 to 2,016 s each on 32 vCPUs (AMD EPYC)."]}